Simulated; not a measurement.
{"formula": "Rb2CaCuCl5", "space_group": "Cmc2_1", "property": "band gap", "method": {"name": "HSE06, without phonons or spin–orbit coupling, but for the values that name the coupling", "program": "dft"}, "notes": ["The remaining notes are on the crystal's structure and ground state.", "r²SCAN binds monovalent Cu in halides too weakly against divalent Cu and the metal, by 0.3 to 0.5 eV for each Cu atom in our tests against measurement. So it makes the real CuCl, CuBr and CuI unstable, and halides with less Cu too stable."], "values": {"band_gap_eV": 4.08, "gap_type": "direct", "valence_top_at": "Γ", "conduction_bottom_at": "Γ", "least_direct_gap_eV": 4.08, "band_gap_with_spin_orbit_eV": 4.02}, "structure": {"cell": {"a": 4.09, "b": 18.155, "c": 13.254}, "sites": [["Rb", "4a", 0, 0.116, 0], ["Rb", "4a", 0, 0.1275, 0.3574], ["Ca", "4a", 0, 0.192, 0.6685], ["Cu", "4a", 0, 0.4534, 0.2573], ["Cl", "4a", 0, 0.0405, 0.6737], ["Cl", "4a", 0, 0.302, 0.031], ["Cl", "4a", 0, 0.3147, 0.3097], ["Cl", "4a", 0, 0.3387, 0.6772], ["Cl", "4a", 0, 0.5018, 0.4136]], "relaxed_in": "r²SCAN+rVV10", "starting_structure": "a calculated one from the Alexandria database"}, "ground_state": {"method": "r²SCAN+rVV10", "program": "dft", "energy_above_hull_meV_per_atom": 24, "band_gap_eV": 2.68, "magnetic_order": "none"}, "notes_on_the_results": {"notes": ["The gap with spin–orbit coupling is HSE06's, less the 0.06 eV that the coupling takes from the gap in r²SCAN on this structure."], "on_the_method": {"known_error": "In our tests on ten ionic halides to which it gave 4 to 6 eV, HSE06 was 1.1 to 2.6 eV narrower than the measured band gap."}}, "run_times": {"this_property": ["HSE06 single point with band energies (18 atoms, 20 k-points, bands at 2 k-points): 36 s on 16 vCPUs (Intel Xeon).", "r²SCAN single point, 2 runs (18 atoms): 28 s (20 k-points) and 32 s (80 k-points) on 4 vCPUs (Intel Xeon).", "r²SCAN single point with band energies (18 atoms, 20 k-points, bands at 48 k-points): 9 s on 16 vCPUs (AMD EPYC).", "r²SCAN single point with band energies (18 atoms, 20 k-points, bands at 4 k-points): 35 s on 4 vCPUs (Intel Xeon).", "r²SCAN+SOC single point with band energies (18 atoms, 20 k-points, with a search for the band edges over many further k-points): 63 s on 16 vCPUs (AMD EPYC).", "Together these used 35 vCPU-minutes.", "Of these, the runs added for a study of the band edges with spin–orbit coupling (methods run: r²SCAN, r²SCAN+SOC) used 26 vCPU-minutes.", "A calculation may also rest on runs that weren't added for it."]}}